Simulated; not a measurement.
{"formula": "Ni2MnS6", "space_group": "C2/m", "property": "magnetic ground state among collinear orders", "method": {"name": "r²SCAN+rVV10", "program": "dft", "known_error": "On insulators without a U in our tests, it told rightly whether a magnet has a net moment or is an antiferromagnet in 124 of 135, missed measured ordered moments by 0.4 μB on average, and gave an order to 9 of 22 that really have none. Its competing phases and elements may have used any of our builds. Put on one zero, their energies agreed within 0.13 meV per atom in nine of ten, but about one magnetic run in fifty ended in another state."}, "notes": ["The moments are spins alone, and a site's is that within a sphere whose radius is about 0.4 of its atom's shortest bond.", "A label such as S1 counts that element's sites, in the structure's order."], "caution": "Some of these results are doubtful; see the notes after them.", "values": {"magnetic_order": "antiferromagnetic", "kind_of_order_is_decided_in_this_method": true, "net_moment_μB_per_formula_unit": 0.0, "site_moments_μB": {"Mn": [2.9, -2.9], "S1": [0.05, -0.05], "S3": [0.09, -0.09, 0.0]}, "list_of_orders": [{"order": "the ground state's order (spins opposed in half of the Mn–Mn pairs at 3.32 Å, 3/4 at 5.86 Å and 1/4 at 8.76 Å)", "energy_meV_per_magnetic_atom": -4.7}, {"order": "spins opposed in half of the Mn–Mn pairs at 3.32 Å, 1/4 at 5.86 Å and 1/4 at 8.76 Å", "energy_meV_per_magnetic_atom": -4.1}, {"order": "spins opposed in none of the Mn–Mn pairs at 3.32 Å, none at 5.86 Å and all at 8.76 Å", "energy_meV_per_magnetic_atom": -1.1}, {"order": "spins opposed in none of the Mn–Mn pairs at 3.32 Å, all at 5.86 Å and all at 8.76 Å", "energy_meV_per_magnetic_atom": -0.7}, {"order": "parallel spins", "energy_meV_per_magnetic_atom": 0}, {"order": "spins opposed in all of the Mn–Mn pairs at 3.32 Å, half at 5.86 Å and half at 8.76 Å", "energy_meV_per_magnetic_atom": 10.0}]}, "structure": {"cell": {"a": 11.296, "b": 3.313, "c": 9.464, "beta": 116.48}, "sites": [["Ni", "4i", 0.333, 0, 0.6661], ["Mn", "2a", 0, 0, 0], ["S", "4i", 0.015, 0, 0.2531], ["S", "4i", 0.3164, 0, 0.4218], ["S", "4i", 0.3387, 0, 0.9098]], "relaxed_in": "r²SCAN+rVV10", "starting_structure": "a calculated one from the Alexandria database"}, "ground_state": {"method": "r²SCAN+rVV10", "program": "dft", "energy_above_hull_meV_per_atom": 96}, "notes_on_the_results": {"notes": ["By their coarse meshes of k-points, the list's energies can be several meV off.", "Spins are opposed in half of the Mn–Mn pairs at 3.31 Å.", "This is the lowest state found from 17 collinear starts. The list's distances and energies, per Mn, are from rougher runs with fewer k-points, on the structure relaxed from parallel spins. With the two compared states relaxed and with the full k-points, this state lies 7.0 meV per Mn below parallel spins. The list leaves out further states, from +1.9 up.", "In its magnetic order, a distortion shifts atoms by up to 0.01 Å, which is averaged out in the structure that is given.", "Calculated moments can open a gap as narrow as this crystal's in one that is really a metal, as r²SCAN's do in TaSe₂, though a real gap may also be wider."]}}